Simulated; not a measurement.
{"formula": "YRhPtSi2", "space_group": "P4/nmm", "property": "optical response and colour of a metal", "method": {"name": "r²SCAN", "program": "dft", "known_error": "In our tests on 21 metals, its reflectance near 633 nm missed the measured one by 4 percentage points in the median, but by 19 to 28 in copper, TiN and AuAl₂, and in an earlier test by 38 in VN."}, "notes": ["The spectrum is that of independent particles, without local fields or spin–orbit coupling. The free electrons' damping isn't calculated, but taken as 0.1 eV. The transitions between bands are smeared by 0.1 eV, and their lifetimes, which would smooth peaks and dips, are left out.", "A reflectance is a flat surface's at normal incidence, and the colour is that of its mirror reflection in daylight. They and ε are means over polarisations. The film is free-standing and has that mean ε, and the sunlight is AM1.5G. The sphere is far smaller than the wavelength, and a value for a range is a mean over photon energy.", "The lowest plasmon is taken as the first energy at which ε₁ rises through zero with an ε₂ under 2, or under 5 if that zero is sharp. The strongest peak of energy loss can lie far higher. Over 8 eV ε₁ often grazes zero, so the plasmon can be many eV wide, and another zero could have counted. Its energy hasn't been tested against measurement."], "structure": {"origin_choice": 2, "cell": {"a": 4.107, "c": 9.921}, "sites": [["Y", "2c", 0.25, 0.25, 0.2517], ["Rh", "2a", 0.75, 0.25, 0], ["Pt", "2c", 0.25, 0.25, 0.6297], ["Si", "2b", 0.75, 0.25, 0.5], ["Si", "2c", 0.25, 0.25, 0.8736]], "relaxed_in": "r²SCAN", "starting_structure": "a guess, made by putting other elements into another crystal's structure, and relaxing or resizing it with learned potentials"}, "values": {"unscreened_plasma_energy_of_free_electrons_eV": 4.1, "least_unscreened_plasma_energy_over_polarisations_eV": 2.33, "polarisation_of_plasmon_and_onset": "across c", "lowest_plasmon_eV": 18.63, "interband_onset_eV": null, "reflectance_percent": {"450 nm": 45, "550 nm": 46, "633 nm": 51, "650 nm": 51}, "permittivity_at_633_nm": {"ε1": -0.32, "ε2": 14}, "interband_ε2": {"0.5 eV": 33, "0.75 eV": 43, "1 eV": 37, "1.25 eV": 28, "1.5 eV": 18, "2 eV": 13, "3 eV": 11, "5 eV": 8.0}, "plasmonic_quality_−ε1/ε2_at_633_nm": 0.02, "colour_CIELAB": {"L*": 74, "a*": 4, "b*": 2, "C*": 5}, "sunlight_absorbed_by_an_opaque_piece_percent": 45, "daylight_through_a_10_nm_film_percent": 32, "width_of_hyperbolic_range_eV": 0.0, "absorption_of_a_small_sphere_in_water_um2_per_um3": {"400 to 700 nm": 18, "700 to 1350 nm": 6.7}, "mean_interband_ε2_from_800_to_2500_nm": 33}, "ground_state": {"method": "r²SCAN", "program": "dft", "energy_above_hull_meV_per_atom": 0, "magnetic_order": "none"}, "notes_on_the_results": {"notes": ["The free electrons' plasma energy is 4.10 eV (4.7 across c and 2.3 along c). The plasmon is given for light polarised across c, where the crystal conducts best. That polarisation's ε₁ first rises through zero at 1.62 eV, but with an ε₂ of 14 that is too damped to count as a plasmon. The lowest zero that is sharp, or has little loss, is the plasmon at 18.63 eV.", "Up to 8 eV, the mean ε₂ of the transitions between bands has a local peak of 44 at 0.8 eV. For light polarised across c, the ε₂ of the transitions between bands is already over 1 at 0.3 eV, the lowest energy that is looked at, so no onset is given. A clear window, in which it stays under 1 just above the plasmon, is looked for only where the plasmon lies under 5 eV.", "At 633 nm, by axis, ε is 4.9 + 14i across c and −11 + 13i along c. Depending on the polarisation, it reflects 43% across c and 67% along c, a contrast of 24 points.", "The absorption of a small sphere of it in water has no strong, clear peak between 0.5 and 5 eV, but rises to 51 μm² per μm³ by 5 eV. The sphere's plasmon needs ε₁ near −3.5 and a small ε₂.", "From 4.86 eV to 6.82 eV, ε₁ is negative for one polarisation and positive for another, and that is the widest of several such stretches. But to count as hyperbolic it has to be larger in size than ε₂ in both, and no such range is 0.05 eV wide. Within that stretch it comes nearest at 6.12 eV, where ε is 1.9 + 6.5i across c and −1.4 + 6.3i along c."]}, "run_times": {"this_property": ["r²SCAN single point with independent-particle optics (10 atoms, 384 k-points, 81 empty bands, k·p interpolation between the k-points): 16 min on 4 vCPUs (AMD EPYC)."]}}